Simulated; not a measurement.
{"formula": "NaNbO2F2", "space_group": "P2_1/c", "property": "surface energy and band edges", "of": {"face": "(1 0 -1)", "termination": "half a plane of F, with half a plane of F at 0.85 Å and O at 1.14 Å beneath it as cut"}, "method": {"name": "r²SCAN on a slab, with HSE06 for the band edges that are marked so", "program": "dft", "known_error": "In our tests on ten faces, ionisation energies were on average 0.4 eV off in HSE06 and 0.8 in r²SCAN, and up to 1.1 and 1.7 too low (MgO), and seven faces' affinities 0.3 and 0.4 eV off on average, and up to 0.9 and 1.2; the surface energy is untested."}, "notes": ["The band edges are the crystal's own, and leave out the face's states in the gap.", "The cut isn't flat, but goes round some atoms.", "The cut breaks 11.3 Na–F (2.24 to 2.32 Å), 3.8 Na–O (2.90 Å) and 3.8 Nb–O (2.15 Å) bonds per nm², for the two new faces together.", "The slab is bare and stoichiometric. A learned potential (PET-OMat) chose its cut and starting positions, from which r²SCAN relaxed it, with its middle held. A reconstruction may have been missed.", "The remaining notes are on the crystal's structure and ground state.", "In a wide-gap oxide of Ti, V, Nb, Ta, Mo or W, the gap in r²SCAN is typically 0 to 15% below the measured edge of absorption, by our tests."], "values": {"surface_energy_J_per_m2": 0.57, "ionisation_energy_eV": 8.68, "electron_affinity_eV": 4.78, "ionisation_energy_hse06_eV": 9.5, "electron_affinity_hse06_eV": 4.52, "gap_at_face_eV": 3.6, "filled_surface_states_above_valence_top_eV": 0.3, "tensile_surface_stress_averaged_over_directions_N_per_m": -0.5, "outer_atoms_move_out_from_slab_middle_A": {"F": 0.33}}, "structure": {"cell": {"a": 7.939, "b": 5.383, "c": 7.599, "beta": 101.64}, "sites": [["Na", "4e", 0.1444, 0.2239, 0.3748], ["Nb", "4e", 0.3447, 0.7309, 0.1789], ["O", "4e", 0.3224, 0.648, 0.9435], ["O", "4e", 0.4549, 0.0671, 0.7906], ["F", "4e", 0.1198, 0.5576, 0.1886], ["F", "4e", 0.1903, 0.0267, 0.1176]], "relaxed_in": "r²SCAN", "starting_structure": "a calculated one from the Materials Project", "slab": {"atoms": 72, "thickness_A": 18.1, "surface_cell": {"a": 5.38, "b": 9.82, "gamma": 90.0}}}, "ground_state": {"method": "r²SCAN", "program": "dft", "energy_above_hull_meV_per_atom": 0, "magnetic_order": "none"}, "run_times": {"this_property": ["The learned potential PET-OMat, first guess at the structure, which DFT may not use (24 atoms): 12 s on 4 vCPUs (AMD EPYC).", "The learned potential PET-OMat, screening and relaxations of candidate slabs, 4 runs: from 2.6 min (at most 128 atoms, 1 face) to 12 min (at most 128 atoms, 14 faces) on 16 vCPUs (AMD EPYC), summing to 22 min.", "r²SCAN relaxation in a fixed cell, 6 runs (cell with vacuum): from 22 s (72 atoms, 9 k-points, 6 steps) to 43 s (72 atoms, 6 k-points, 7 steps) on 16 vCPUs (AMD EPYC), summing to 3.2 min.", "r²SCAN single point, 8 runs (cell with vacuum): from 11 s (48 atoms, 6 k-points) to 27 s (72 atoms, 12 k-points) on 16 vCPUs (AMD EPYC), summing to 2.6 min.", "r²SCAN single point, 4 runs: from 15 s (24 atoms, 48 k-points) to 38 s (48 atoms, 6 k-points, cell with vacuum) on 4 vCPUs (AMD EPYC), summing to 83 s.", "r²SCAN single point with band energies, 3 runs (72 atoms, 12 k-points, cell with vacuum): from 47 s to 79 s (both of those: bands at 22 k-points) on 16 vCPUs (AMD EPYC), summing to 2.9 min.", "r²SCAN single point with band energies, 2 runs (24 atoms, bands at 1 k-point): 9 s (18 k-points) and 11 s (24 k-points) on 4 vCPUs (AMD EPYC).", "HSE06 single point with band energies (24 atoms, 18 k-points, bands at 4 k-points): 11 s on 16 vCPUs (AMD EPYC).", "HSE06 single point, 3 runs (48 atoms, 6 k-points, cell with vacuum): 52 to 89 s each on 16 vCPUs (AMD EPYC), summing to 3.3 min.", "Together these used 9.3 vCPU-hours.", "These runs were for 3 cuts of its faces together."]}}